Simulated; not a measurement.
{"series": "Loss of O from WO2Z2 as an atom, in the gas", "what_changes": "the ligand Z, which stays", "about": "These values are gathered from the members' own records, and the series may have further members that aren't given here. A pair of members is compared in the methods that have both. The methods disagree on it if two put it in opposite orders, each by more than any stated margin, and it's otherwise too close to tell if one is within that margin. Signs are counted likewise. A percentage is null where the mean size is within the margin. Agreement between methods doesn't show that they're right.", "quantities": [{"quantity": "the reaction's enthalpy at 298 K, in kJ/mol", "methods_and_checks": ["Single points, in Gaussian bases, on PBE0-D3(BJ) structures, with shared vibrational and spin–orbit terms. CCSD(T) is in a triple-zeta basis, with MP2's correction to quadruple zeta. A member may never have been made. The check that follows covers only the members that are marked as within it. On 30 measured transition metals' bond enthalpies (nearly all to F, Cl or methyl, and none of them to Zr or Hf), ωB97M-V is off by a mean of 18 kJ/mol (4.8%), and passes the marks that were set beforehand."], "members": [{"member": "WO2F2 (Z = F)", "ωB97M-V": 661.2, "PBE0-D3(BJ)": 677.9, "r²SCAN-D4": 710.1, "ωB97M(2)": 686.1, "CCSD(T)": 678.9}, {"member": "WO2Cl2 (Z = Cl)", "note": "ωB97M-V's reaction energy is 27 kJ/mol below CCSD(T)'s 694 (both electronic), so the main value is unsure. In ωB97M-V the broken-symmetry singlet (a mixture of spins, with ⟨S²⟩ = 0.55 in ωB97M-V) of WOCl2 is only 4 kJ/mol higher, which is too little to be sure of its spin.", "ωB97M-V": 654.8, "PBE0-D3(BJ)": 659.9, "r²SCAN-D4": 701.5, "ωB97M(2)": 692.3, "CCSD(T)": 681.8}, {"member": "WO2Br2 (Z = Br)", "note": "ωB97M-V's reaction energy is 28 kJ/mol below CCSD(T)'s 690 (both electronic), so the main value is unsure. In ωB97M-V the broken-symmetry singlet (a mixture of spins, with ⟨S²⟩ = 0.64 in ωB97M-V) of WOBr2 is only 9 kJ/mol higher, which is too little to be sure of its spin.", "ωB97M-V": 650.5, "PBE0-D3(BJ)": 656.8, "r²SCAN-D4": 698.7, "ωB97M(2)": 689.6, "CCSD(T)": 678.8}, {"member": "WO2I2 (Z = I)", "note": "ωB97M-V's reaction energy is 30 kJ/mol below CCSD(T)'s 685 (both electronic), so the main value is unsure.", "ωB97M-V": 645.6, "PBE0-D3(BJ)": 653.3, "r²SCAN-D4": 694.5, "ωB97M(2)": 687.0, "CCSD(T)": 675.4}], "agreement": {"margin": 4.0, "all methods": {"on_each_member's_sign": {"agree": 4, "disagree": 0}, "on_each_pair's_order": {"agree": 1, "disagree": 1, "too_close_to_tell": 4}}, "PBE0-D3(BJ) against ωB97M-V": {"on_each_member's_sign": {"agree": 4, "disagree": 0}, "on_each_pair's_order": {"agree": 4, "disagree": 0, "too_close_to_tell": 2}, "mean_difference": 8.95, "mean_absolute_difference_as_percent_of_the_mean_size": 1.4, "mean_absolute_difference_in_changes_between_members_as_percent_of_their_mean_size": 70.8}, "r²SCAN-D4 against ωB97M-V": {"on_each_member's_sign": {"agree": 4, "disagree": 0}, "on_each_pair's_order": {"agree": 5, "disagree": 0, "too_close_to_tell": 1}, "mean_difference": 48.2, "mean_absolute_difference_as_percent_of_the_mean_size": 7.4, "mean_absolute_difference_in_changes_between_members_as_percent_of_their_mean_size": 14.3}, "ωB97M(2) against ωB97M-V": {"on_each_member's_sign": {"agree": 4, "disagree": 0}, "on_each_pair's_order": {"agree": 1, "disagree": 1, "too_close_to_tell": 4}, "mean_difference": 35.7, "mean_absolute_difference_as_percent_of_the_mean_size": 5.5, "mean_absolute_difference_in_changes_between_members_as_percent_of_their_mean_size": 100.0}, "CCSD(T) against ωB97M-V": {"on_each_member's_sign": {"agree": 4, "disagree": 0}, "on_each_pair's_order": {"agree": 1, "disagree": 0, "too_close_to_tell": 5}, "mean_difference": 25.7, "mean_absolute_difference_as_percent_of_the_mean_size": 3.9, "mean_absolute_difference_in_changes_between_members_as_percent_of_their_mean_size": 73.6}}}, {"quantity": "the length of the bond that breaks, in Å", "methods_and_checks": ["Relaxed in PBE0-D3(BJ), in the DFT code. On 33 measured gas-phase bond lengths, PBE0-D3(BJ) is off by a mean of 0.009 Å (0.5%), and passes the marks that were set beforehand."], "members": [{"member": "WO2F2 (Z = F)", "PBE0-D3(BJ)": 1.687}, {"member": "WO2Cl2 (Z = Cl)", "PBE0-D3(BJ)": 1.687}, {"member": "WO2Br2 (Z = Br)", "PBE0-D3(BJ)": 1.686}, {"member": "WO2I2 (Z = I)", "PBE0-D3(BJ)": 1.687}]}]}